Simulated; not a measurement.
{"material": "amorphous HfTiO₄ on GaN", "family": "amorphous insulators on GaN and silicon carbide", "design": {"channel": "GaN", "host": "Ti", "guest": "Hf", "share": 0.5, "nitrogen": 0}, "what": "one cell of amorphous HfTiO₄", "formula": "Hf17Ti17O68", "method": "Quenched from the melt with the learned potential PET-MAD, which also gave the vibrations, and relaxed with its cell in r²SCAN (our DFT code). The gap with vibrations is from one snapshot, so its difference from the gap at rest is noisy. A gap is at Γ. It passes over one filled level for every 20 anions, and up to as many empty ones that are spread over fewer than ten atoms. The optical permittivity is from r²SCAN in VASP.", "check_against_measurements": {"summary": "Barriers for holes were compared with 18 photoemission values from three groups, mostly of simple oxides on GaN. A change of insulator within one group's values was 0.63 eV off, against 1.03 eV for predicting no change, but among the metal oxides alone it was hardly better than predicting no change. Barriers for electrons failed the same check (1.6 eV off, no better than no change), and oxynitrides, the interface's own dipole and the other properties are unchecked.", "properties": {"barrier for holes": {"bar": "missed, with an error in a change of 0.63 eV, where 0.5 was allowed and predicting no change gives 1.03", "least_change_taken_as_resolved": "0.65 eV"}}, "failed": {"barrier for electrons": "an error in a change of 1.63 eV, against a bar of 0.50 and 1.60 for predicting no change"}}, "known_limit": "Against 12 measured cases on GaN and SiC, ten of this method's conduction edges were within about 0.8 eV, as often high as low. MgO's was about 3 eV too low, and that of an oxide of Al and Ti 1.5 eV too high. So a change in the barrier for electrons between insulators was no better than predicting none.", "caveats": ["By our own rule, a cell is partly crystallised if its cations' strongest Bragg peak is over half a perfect crystal's. Glassy ones have 0.15 to 0.4 of it, and some lie between.", "The hybrid's gaps of these glasses can miss those of real films by about 2 eV either way. Silica's is 9.9 eV against a measured 8.9 (Afanas'ev and Stesmans, 2000), and MgO's barriers on GaN are 2.3 eV for holes and 0.1 for electrons, against a measured 1.2 and 2.8 (Supardan and colleagues, 2019)."], "quench_ps": 14.1, "partly_crystallised": false, "density_g_cm3": 6.22, "optical_permittivity_zz": 4.417, "gap_ev": {"r2scan": 3.61, "hse06": 4.833, "dielectric_dependent_pbe0": 5.371, "dielectric_dependent_pbe0_with_vibrations": 5.045}, "cations": {"Hf": {"anions_around": 6.412, "median_bond_angstrom": 2.124}, "Ti": {"anions_around": 5.294, "median_bond_angstrom": 1.903}}, "largest_force_left_ev_angstrom": 0.055, "structure_from_learned_potential": {"lattice_angstrom": [[10.966, 0.0, 0.0], [0.0, 10.966, 0.0], [0.0, 0.0, 10.966]], "sites_fractional": [["O", 0.0055, 0.8922, 0.7978], ["Hf", 0.1527, 0.0666, 0.5855], ["Hf", 0.0722, 0.7714, 0.6466], ["O", 0.9822, 0.9229, 0.2868], ["Hf", 0.4963, 0.2318, 0.6514], ["O", 0.4249, 0.3387, 0.3297], ["O", 0.4996, 0.0229, 0.6841], ["Hf", 0.8347, 0.2841, 0.1619], ["O", 0.3631, 0.5632, 0.1736], ["O", 0.7359, 0.4319, 0.8498], ["Ti", 0.8571, 0.909, 0.1709], ["O", 0.6065, 0.6397, 0.6427], ["O", 0.2351, 0.2621, 0.9544], ["O", 0.3196, 0.0173, 0.5015], ["O", 0.5523, 0.8512, 0.8825], ["Ti", 0.9353, 0.5923, 0.1592], ["O", 0.8065, 0.094, 0.4518], ["O", 0.0085, 0.3066, 0.1108], ["Ti", 0.5891, 0.0092, 0.8316], ["O", 0.3628, 0.5695, 0.7081], ["O", 0.7713, 0.9047, 0.0135], ["Hf", 0.3818, 0.1547, 0.3508], ["O", 0.5166, 0.8012, 0.3328], ["O", 0.7636, 0.6936, 0.8571], ["O", 0.4721, 0.3825, 0.0195], ["O", 0.7219, 0.2852, 0.017], ["O", 0.0213, 0.9563, 0.0288], ["O", 0.5226, 0.1892, 0.4691], ["O", 0.3209, 0.0813, 0.8382], ["O", 0.8752, 0.7435, 0.1481], ["Ti", 0.1741, 0.3475, 0.5407], ["Ti", 0.3446, 0.6114, 0.5516], ["Ti", 0.8828, 0.9748, 0.8878], ["O", 0.6364, 0.193, 0.7755], ["O", 0.7458, 0.9711, 0.7928], ["O", 0.1744, 0.7732, 0.189], ["O", 0.0259, 0.9457, 0.5477], ["Ti", 0.1042, 0.2731, 0.2604], ["O", 0.9459, 0.2857, 0.3273], ["Hf", 0.1235, 0.4064, 0.0043], ["O", 0.8155, 0.4751, 0.1242], ["O", 0.1153, 0.1135, 0.7594], ["O", 0.2715, 0.5201, 0.9431], ["O", 0.4895, 0.5764, 0.42], ["O", 0.4018, 0.3228, 0.7879], ["Ti", 0.3667, 0.134, 0.0034], ["Hf", 0.1716, 0.9534, 0.8814], ["O", 0.0508, 0.6238, 0.7407], ["O", 0.2288, 0.7902, 0.9215], ["Ti", 0.7777, 0.2624, 0.8375], ["Hf", 0.5839, 0.3941, 0.4102], ["O", 0.0107, 0.4288, 0.5322], ["Ti", 0.6998, 0.5757, 0.7554], ["Ti", 0.4025, 0.4827, 0.8445], ["O", 0.6906, 0.2591, 0.2934], ["Hf", 0.6091, 0.7376, 0.4927], ["O", 0.3076, 0.9761, 0.2797], ["O", 0.9835, 0.3974, 0.8927], ["Ti", 0.6999, 0.0925, 0.3089], ["Ti", 0.3793, 0.9221, 0.6209], ["O", 0.2091, 0.7024, 0.5471], ["O", 0.5509, 0.5551, 0.8767], ["O", 0.2251, 0.9043, 0.6941], ["O", 0.1526, 0.3685, 0.7154], ["Ti", 0.6711, 0.7723, 0.9639], ["Hf", 0.1372, 0.9478, 0.1792], ["O", 0.769, 0.4061, 0.457], ["O", 0.27, 0.4677, 0.499], ["Hf", 0.9825, 0.4588, 0.7257], ["O", 0.265, 0.0048, 0.0444], ["Ti", 0.444, 0.9066, 0.227], ["Hf", 0.5161, 0.6392, 0.2312], ["O", 0.5378, 0.0453, 0.2688], ["Hf", 0.6433, 0.4591, 0.0219], ["Hf", 0.873, 0.5654, 0.463], ["Hf", 0.8795, 0.262, 0.5028], ["O", 0.8321, 0.5484, 0.6532], ["O", 0.7256, 0.6422, 0.3886], ["O", 0.9401, 0.7354, 0.5169], ["O", 0.0797, 0.5786, 0.0692], ["Hf", 0.8716, 0.9045, 0.4523], ["O", 0.5774, 0.4635, 0.2143], ["O", 0.7208, 0.8667, 0.5395], ["Ti", 0.3914, 0.3857, 0.1706], ["O", 0.9731, 0.5604, 0.3114], ["O", 0.4225, 0.7815, 0.1187], ["O", 0.2942, 0.2153, 0.6169], ["O", 0.1201, 0.1234, 0.2237], ["Hf", 0.252, 0.6798, 0.0616], ["O", 0.4345, 0.7827, 0.562], ["O", 0.8597, 0.2935, 0.6891], ["O", 0.8812, 0.1377, 0.896], ["O", 0.3764, 0.1992, 0.1625], ["O", 0.52, 0.0794, 0.9739], ["O", 0.2189, 0.248, 0.3958], ["O", 0.6327, 0.6548, 0.082], ["Ti", 0.2369, 0.2305, 0.7877], ["O", 0.7503, 0.9095, 0.2981], ["O", 0.2173, 0.3803, 0.1747], ["O", 0.0472, 0.2009, 0.5381], ["O", 0.8101, 0.0949, 0.1803], ["O", 0.5559, 0.3867, 0.591]]}, "structure_after_r2scan": {"lattice_angstrom": [[10.814, -0.158, 0.001], [-0.158, 10.975, 0.281], [0.001, 0.281, 11.112]], "sites_fractional": [["O", 0.9747, 0.8877, 0.8193], ["Hf", 0.1368, 0.0739, 0.6065], ["Hf", 0.07, 0.7773, 0.6746], ["O", 0.9909, 0.9281, 0.2973], ["Hf", 0.4805, 0.2141, 0.6428], ["O", 0.4365, 0.3158, 0.3265], ["O", 0.4597, 0.9881, 0.6851], ["Hf", 0.8413, 0.2804, 0.1561], ["O", 0.3651, 0.5546, 0.1758], ["O", 0.7475, 0.4386, 0.83], ["Ti", 0.8664, 0.9078, 0.1697], ["O", 0.5691, 0.6238, 0.6134], ["O", 0.2455, 0.2688, 0.9505], ["O", 0.2723, 0.007, 0.4942], ["O", 0.505, 0.831, 0.8768], ["Ti", 0.9403, 0.5917, 0.1624], ["O", 0.8086, 0.0919, 0.4545], ["O", 0.022, 0.2773, 0.1144], ["Ti", 0.5262, 0.9946, 0.838], ["O", 0.364, 0.6102, 0.7547], ["O", 0.758, 0.8862, 0.0261], ["Hf", 0.3889, 0.125, 0.3396], ["O", 0.5506, 0.7993, 0.2875], ["O", 0.7434, 0.708, 0.8167], ["O", 0.4755, 0.3869, 0.0049], ["O", 0.7258, 0.2868, 0.007], ["O", 0.0056, 0.958, 0.0529], ["O", 0.4875, 0.1338, 0.4863], ["O", 0.3913, 0.1252, 0.8401], ["O", 0.8882, 0.7451, 0.1623], ["Ti", 0.1769, 0.3768, 0.5482], ["Ti", 0.3725, 0.6317, 0.6007], ["Ti", 0.845, 0.9673, 0.893], ["O", 0.6215, 0.1798, 0.7723], ["O", 0.6952, 0.9489, 0.8213], ["O", 0.1716, 0.7795, 0.1859], ["O", 0.0033, 0.9508, 0.5773], ["Ti", 0.116, 0.2724, 0.2691], ["O", 0.9505, 0.2802, 0.3238], ["Hf", 0.1236, 0.4002, 0.0045], ["O", 0.823, 0.4718, 0.1203], ["O", 0.1303, 0.1167, 0.7863], ["O", 0.2706, 0.5217, 0.9546], ["O", 0.5604, 0.5753, 0.3779], ["O", 0.4, 0.3522, 0.7614], ["Ti", 0.365, 0.1324, 0.0072], ["Hf", 0.1343, 0.95, 0.8977], ["O", 0.0329, 0.6221, 0.7594], ["O", 0.2059, 0.7923, 0.9299], ["Ti", 0.7617, 0.2566, 0.8264], ["Hf", 0.6043, 0.3965, 0.3857], ["O", 0.0202, 0.4508, 0.5515], ["Ti", 0.6845, 0.5796, 0.7309], ["Ti", 0.4033, 0.4787, 0.8611], ["O", 0.7041, 0.2578, 0.2946], ["Hf", 0.6147, 0.7428, 0.4626], ["O", 0.3352, 0.9559, 0.2528], ["O", 0.9755, 0.3882, 0.9031], ["Ti", 0.7132, 0.0832, 0.3112], ["Ti", 0.3422, 0.8971, 0.599], ["O", 0.2367, 0.7429, 0.599], ["O", 0.5611, 0.5514, 0.863], ["O", 0.207, 0.9215, 0.7172], ["O", 0.1428, 0.3745, 0.7341], ["Ti", 0.6536, 0.7768, 0.9291], ["Hf", 0.1449, 0.9525, 0.1971], ["O", 0.7857, 0.4202, 0.4418], ["O", 0.2967, 0.4975, 0.5445], ["Hf", 0.9596, 0.4577, 0.7375], ["O", 0.2322, 0.0285, 0.0358], ["Ti", 0.4726, 0.9131, 0.1794], ["Hf", 0.5268, 0.638, 0.2015], ["O", 0.548, 0.047, 0.2744], ["Hf", 0.6555, 0.4586, 0.0062], ["Hf", 0.8992, 0.5739, 0.4624], ["Hf", 0.8756, 0.2595, 0.4944], ["O", 0.8207, 0.5567, 0.6387], ["O", 0.785, 0.6994, 0.3995], ["O", 0.9808, 0.733, 0.5245], ["O", 0.0808, 0.5685, 0.0736], ["Hf", 0.8754, 0.8809, 0.4581], ["O", 0.5807, 0.4539, 0.189], ["O", 0.7194, 0.8595, 0.5474], ["Ti", 0.4038, 0.3792, 0.1678], ["O", 0.9887, 0.5509, 0.3086], ["O", 0.4205, 0.7734, 0.1028], ["O", 0.2816, 0.2222, 0.6148], ["O", 0.1855, 0.1236, 0.2855], ["Hf", 0.2478, 0.6788, 0.0665], ["O", 0.4403, 0.7927, 0.5191], ["O", 0.8486, 0.2928, 0.6815], ["O", 0.8588, 0.1276, 0.8832], ["O", 0.3983, 0.2001, 0.1499], ["O", 0.492, 0.0141, 0.0224], ["O", 0.1915, 0.3434, 0.3952], ["O", 0.643, 0.6522, 0.0546], ["Ti", 0.2414, 0.2531, 0.7866], ["O", 0.7592, 0.9162, 0.3029], ["O", 0.2274, 0.3657, 0.1655], ["O", 0.0447, 0.2152, 0.5458], ["O", 0.8151, 0.0955, 0.1739], ["O", 0.5655, 0.35, 0.5567]]}, "run_times": ["r²SCAN and HSE06 on the channel's crystal in our DFT code (4 atoms): 11 s on 16 vCPUs (Intel Xeon).", "melt, quench and vibrations of the glass with PET-MAD, 6 runs (102 atoms): 2,140 to 2,190 s each on 4 vCPUs (AMD EPYC).", "r²SCAN relaxation of the glass in our DFT code, 6 runs (102 atoms): 198 to 529 s each on 16 vCPUs (AMD EPYC, Intel Xeon).", "levels of the glass in our DFT code, once with HSE06 and twice with dielectric-dependent PBE0, 6 runs (102 atoms): 435 to 1,007 s each on 16 vCPUs (AMD EPYC, Intel Xeon).", "melt and quench of the insulator on the channel with PET-MAD, 10 runs (285 atoms): 723 to 2,767 s each on 16 vCPUs (AMD EPYC, Intel Xeon).", "r²SCAN relaxation of the stack in our DFT code, 10 runs (375 atoms): 566 to 1,362 s each on 16 vCPUs (AMD EPYC, Intel Xeon)."]}